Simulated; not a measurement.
{"formula": "ScHf2Al2", "space_group": "P4/mbm", "property": "magnetic ground state among collinear orders", "method": {"name": "r²SCAN", "program": "dft", "known_error": "On metals with no moment on V to Ni or in an f shell in our tests, it told rightly whether a magnet has a net moment or is an antiferromagnet in 4 of 7, gave moments to 7 of 18 that have no magnetic order, and made weak magnets' moments several times too large. Its competing phases and elements may have used any of our builds. Put on one zero, their energies agreed within 0.13 meV per atom in nine of ten, but about one magnetic run in fifty ended in another state."}, "notes": ["The moments are spins alone, and a site's is that within a sphere whose radius is about 0.4 of its atom's shortest bond.", "The values with spin–orbit coupling rest on a further run, with no atom moved and the spins started along c. All the others leave it out.", "The polarisation is averaged over about 0.1 eV."], "caution": "Some of these results are doubtful; see the notes after them.", "values": {"magnetic_order": "ferromagnetic", "kind_of_order_is_decided_in_this_method": false, "net_moment_μB_per_formula_unit": 0.45, "magnetisation_T": 0.053, "site_moments_μB": {"Sc": 0.13, "Hf": 0.04}, "spin_polarisation_at_fermi_level_percent": 6, "with_spin_orbit": {"net_spin_moment_μB_per_formula_unit": 0.36}, "without_it_on_the_same_k_points": {"net_spin_moment_μB_per_formula_unit": 0.5}, "list_of_orders": [{"order": "parallel spins", "energy_meV_per_magnetic_atom": 0}, {"order": "no moments", "energy_meV_per_magnetic_atom": 4.5}]}, "structure": {"cell": {"a": 7.681, "c": 3.407}, "sites": [["Sc", "2a", 0, 0, 0], ["Hf", "4h", 0.1757, 0.6757, 0.5], ["Al", "4g", 0.379, 0.879, 0]], "relaxed_in": "r²SCAN", "starting_structure": "a calculated one from the Alexandria database"}, "ground_state": {"method": "r²SCAN", "program": "dft", "energy_above_hull_meV_per_atom": 85}, "notes_on_the_results": {"notes": ["By their coarse meshes of k-points, the list's energies can be several meV off.", "The magnetic order is undecided, since a rougher run with opposed spins, which are slight within the atomic spheres, ended near or below parallel spins and wasn't followed up. The values are for the lowest of the other states. DFT often gives a metal weak moments that the real one lacks, so this one's may not be real.", "No state is clearly lower than this one, of those found from seven collinear starts. The list's distances and energies, per Sc, are from rougher runs with fewer k-points, on the structure relaxed from parallel spins. With the two compared states relaxed and with the full k-points, the best other state lies 4.2 meV per Sc higher. Most of the moment lies outside the spheres of the atoms that count as magnetic, so these energies aren't couplings between those atoms' spins. One rougher run, whose opposed spins are slight within the atomic spheres, ended 3.5 meV per Sc above parallel spins, and isn't counted among the other states. So parallel spins may lead by less or not at all."]}}